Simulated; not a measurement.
{"property": "migration barrier, by several methods", "host": "AlN", "host_structure": "wurtzite", "defect": "interstitial In", "charge": 1, "unpaired_electrons": 0, "definition": "The highest point of the lowest path that was found on which the guest can travel without end in at least one direction, counted from the defect's lowest form (a form is a relaxed local minimum), at a fixed charge and spin. As for diffusion in equilibrium, the path needn't pass through that form, though a guest that starts there has to get out of it first. The guest may take a host atom's site while that atom stays beside it (within 3.3 Å for the lowest form, unless the path has a lower one, and about 4.7 Å on the way, or 0.3 Å more in the larger cell). It leaves out the energy to form the defect, and any trapping at others. That path is r²SCAN's, for travel within the (0 0 1) plane. A rough first look in r²SCAN tried the charges +3 and +1. This one was taken as the lowest of those over part of the gap. It needn't be the stable one at a given Fermi level.", "in_every_method": "The structures are r²SCAN's, in fixed supercells on the host's r²SCAN lattice, and the other methods' values are at those. A method shares the doubts of those that it builds on. There is no zero-point, thermal or spin–orbit term, and the two functionals have no added dispersion term. The values are for supercells with no spin polarisation, and a state with opposite moments on two parts of the defect can be lower. A charged cell has a uniform background, and no correction, which would nearly cancel in a barrier.", "check_against_measurements": "Only the two functionals were set against measurements of anything like this defect. The search can miss a lower form or path, which no later method would mend, and a measured barrier can include trapping or be along a harder direction.", "methods": [{"method": "r²SCAN", "program": "dft", "how": "Plane-wave PAW DFT, on the host's r²SCAN lattice, with the supercell fixed and all atoms free. Forms were relaxed from many starts and joined by climbing-image elastic bands, in r²SCAN at 420 eV, in 96 sites with one mean-value k-point. The search then went on from its low forms and hops in 300 sites with the Γ point. In all it took 111 relaxations and 93 bands in r²SCAN. r²SCAN's barrier is from single points on the deciding structures, at 520 eV with one mean-value k-point. Those runs were made earlier, and aren't among the times below.", "known_error": "It missed 10 loosely measured barriers of interstitials, most in nitrides, by 0.43 eV on average (at worst 1.15 too low).", "doubts": ["Some of these results are doubtful; see the notes after them."], "barrier_eV": 0.49, "notes_on_the_results": {"doubts": ["r²SCAN's barrier changed by +0.47 eV from the smaller supercell to the larger, so it may not be converged in the cell's size."]}}, {"method": "HSE06", "program": "dft", "how": "r²SCAN's value, plus the change from r²SCAN to HSE06 in self-consistent single points, in 96 sites at 520 eV with one mean-value k-point.", "known_error": "With its own structures it did about as well as r²SCAN on those.", "doubts": ["Some of these results are doubtful; see the notes after them."], "barrier_eV": 0.57, "notes_on_the_results": {"doubts": ["r²SCAN's value in the smaller cell, where this and the later corrections are taken, differs from the larger cell's by 0.49 eV."]}}, {"method": "RPA+ on r²SCAN's orbitals", "program": "dft", "how": "r²SCAN's value, plus the change from r²SCAN to exact exchange with random-phase correlation and a local short-range correction, evaluated once on r²SCAN's orbitals. That is for the whole cell of 96 sites at 500 eV, without the cores' correlation, at the one k-point (½, ½, 0).", "known_error": "It wasn't checked on this sort of defect, and was no nearer than r²SCAN to other guests' measured barriers. Another k-point moved its change by up to 0.24 eV in a test with a small gap, and by 0.03 or less in four others.", "barrier_eV": 0.5, "each_run_with_its_scf": ["8.5 minutes on 32 vCPUs, with 16 GiB", "8.8 minutes on 32 vCPUs, with 16 GiB"]}, {"method": "RPA+ on HSE06's orbitals", "program": "dft", "how": "HSE06's value, plus the change from HSE06 to exact exchange with random-phase correlation and a local short-range correction, evaluated once on HSE06's orbitals. That is for the whole cell of 96 sites at 500 eV, without the cores' correlation, at the one k-point (½, ½, 0).", "known_error": "It wasn't checked on this sort of defect, and was no nearer than r²SCAN to other guests' measured barriers. Other k-points moved its change by up to 0.05 eV in five hops in Si and Ge.", "barrier_eV": 0.49, "each_run_with_its_scf": ["11.1 minutes on 32 vCPUs, with 22 GiB", "10.5 minutes on 32 vCPUs, with 22 GiB"]}, {"method": "CCSD(T) embedded in RPA+", "program": "dft", "how": "The value in RPA+ on HSE06's orbitals, plus the change when coupled cluster with singles, doubles and perturbative triples replaces it for 92 electrons on and around 1 In, 10 N and 5 Al, in the same cell and at the same k-point. It keeps about 8 to 11 virtual natural orbitals for each occupied one, with an MP2 correction for more. The rest of the crystal stays in RPA+.", "known_error": "It wasn't checked on this sort of defect, and was no nearer than r²SCAN to other guests' measured barriers. A larger region or more virtual orbitals moved it by up to 0.03 eV in five simple closed-shell hops.", "barrier_eV": 0.48, "each_run_with_its_scf_and_rpa": ["104.7 minutes on 60 vCPUs, with 72 GiB", "101.0 minutes on 60 vCPUs, with 71 GiB"]}], "warnings_in_those_runs": {"correlation_precision": "With these settings, the correlated method runs partly below double precision."}, "structures": {"about": "r²SCAN's places in the smaller cell, in Å, of the atoms near the change, at the minimum and then at the saddle, where like atoms are paired by nearness. The saddle needn't lie beside the minimum, so the arrows needn't show a single hop, and an atom's periodic image may be nearer to the guest than the place that is shown. A star marks CCSD(T)'s region.", "unit_cell_ang": [[3.107, 0.0, 0.0], [-1.553, 2.69, 0.0], [0.0, 0.0, 4.978]], "supercell_ang": [[0.0, 0.0, 9.957], [0.0, 10.762, 0.0], [-9.32, 5.381, 0.0]], "atoms": ["In* 0.00 0.00 0.00 → 1.34 0.18 -1.02", "N* 1.76 -1.02 -0.32 → 1.53 -0.91 0.77", "Al* 1.63 -0.95 -2.21 → 1.62 -0.92 -3.11", "Al* -1.33 0.76 1.83 → -0.20 -0.04 0.88", "N* -0.08 0.04 3.00 → -0.09 0.00 2.73", "Al* 3.16 -0.03 0.38 → 3.27 -0.03 0.68", "Al* 1.60 -2.73 0.38 → 1.57 -2.76 0.56", "N* 1.58 -2.76 -2.70 → 1.59 -2.76 -2.84", "N* 3.18 0.00 -2.70 → 3.31 0.02 -2.98", "N* -2.97 -0.01 2.33 → -3.10 -0.03 2.26", "N* -1.48 2.56 2.33 → -1.54 2.68 2.32", "N* -1.78 -1.16 -0.47 → -1.50 -0.91 -0.17", "N* 0.03 -0.03 -2.69 → -0.14 -0.04 -3.06", "N* 0.11 2.12 -0.47 → 0.04 1.67 0.05", "N* 1.64 -0.95 -5.09 → 1.62 -0.95 -5.11", "Al* 1.58 -0.92 2.98 → 1.61 -0.96 2.77", "Al 0.22 1.92 3.19 → 0.02 1.88 2.96", "Al -1.56 -1.16 3.19 → -1.68 -1.01 2.96", "Al -3.21 1.84 3.00 → -3.08 1.75 2.88", "N 3.14 1.77 -0.18 → 3.13 1.72 -0.16", "Al 1.59 -2.75 -4.57 → 1.59 -2.86 -4.75", "Al -1.48 2.72 0.21 → -1.52 2.65 0.40", "Al -3.10 -0.09 0.21 → -3.10 -0.03 0.37", "N 1.56 -2.68 2.29 → 1.59 -2.85 2.47", "Al 3.17 -0.01 -4.57 → 3.29 0.02 -4.85", "N 3.10 -0.02 2.29 → 3.26 0.01 2.54", "Al 0.07 1.86 -2.29 → -0.01 1.77 -2.66", "Al 0.03 -0.03 -4.67 → -0.09 -0.03 -4.96", "Al 3.17 1.77 -2.08 → 3.18 1.74 -2.19", "N -3.07 1.77 -0.20 → -3.08 1.77 -0.20", "Al 1.62 2.73 0.36 → 1.58 2.69 0.47", "N 4.71 -0.94 -0.19 → 4.66 -0.91 -0.19", "N 3.16 -3.62 -0.19 → 3.10 -3.59 -0.19", "Al -1.58 -1.00 -2.28 → -1.52 -0.91 -2.14", "Al -1.56 -2.77 0.36 → -1.52 -2.73 0.38", "N 1.69 2.71 -2.70 → 1.61 2.68 -2.74", "Al 4.70 -0.92 -2.08 → 4.68 -0.91 -2.13", "Al 3.14 -3.62 -2.08 → 3.11 -3.59 -2.10", "N 0.04 -3.61 -0.18 → 0.06 -3.60 -0.19", "Al 0.05 -3.64 -2.08 → 0.06 -3.59 -2.11"]}, "run_times": ["r²SCAN single point, in the DFT code, 2 runs (97 atoms): 8 s each on 16 vCPUs (AMD EPYC).", "HSE06 single point, in the DFT code, 2 runs (97 atoms): 35 s each on 16 vCPUs (AMD EPYC).", "RPA+ single point on r²SCAN's orbitals, in the DFT code, 2 runs (97 atoms): 512 to 532 s each on 32 vCPUs (AMD EPYC).", "RPA+ single point on HSE06's orbitals, in the DFT code, 2 runs (97 atoms): 631 to 667 s each on 32 vCPUs (AMD EPYC).", "CCSD(T) within RPA+ single point on HSE06's orbitals, in the DFT code, 2 runs (97 atoms): 6,059 to 6,283 s each on 60 vCPUs (Intel Xeon)."]}